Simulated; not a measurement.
{"material": "monolayer HfS₂ on Pt(100)", "family": "contacts to monolayer semiconductors", "design": {"channel": "HfS2", "contact": "Pt", "face": "(100)"}, "system": "monolayer HfS₂ on Pt(100)", "channel": "HfS₂", "contact": "Pt", "contact_structure": "fcc", "contact_face": "(100)", "method": "One unstrained sheet on a slab of the contact, relaxed in r²SCAN+rVV10 by our DFT code, with 0.1 eV of Gaussian smearing, from a structure that the learned potential PET-MAD had chosen and relaxed. The free sheet's HSE06 band edges, with spin–orbit shifts from r²SCAN in VASP, are placed by the electrostatic potential at the sheet's innermost atoms. The values are the cells' weighted mean.", "check_against_measurements": {"summary": "Against published spectra of 18 monolayers on clean conductors (such as those of Bruix et al.), hole barriers were 0.20 eV off (root mean square, and 0.64 at worst), and the change from one channel to another 0.13 eV off, while three monolayer transistors' electron barriers (Xing et al. and Liu et al.) were 0.16 to 0.63 eV under the calculated ones. The change from one contact to another is much less sure: in those spectra it was 0.23 eV off, no better than predicting no change (0.20), and in devices, mostly of thicker flakes that were calculated as one sheet, it was 0.34 eV off against 0.42, a gain that rests on one laboratory's series, with only 5 of 14 large calculated changes measured at half their size or more. One more measured contact gave no result, as its relaxation didn't settle. A later comparison, with one spectrum each of MoSSe, WSSe, PtTe₂, phosphorene, arsenene and PbI₂ (such as that of Sakano et al.), was worse: their hole barriers were 0.38 eV off (0.73 for phosphorene), and a change of channel 0.41 eV, against 0.73 for predicting none. Beyond those, only the dichalcogenides of Mo and W, PtSe₂, InSe and GaSe were compared. The other properties, the metallic compounds and most of the other contacts weren't.", "properties": {"electron barrier": {"bar": "missed, with an error of 0.23 eV in a change of contact in spectra, against 0.20 for predicting no change, though it met the bar in devices and, over all the spectra, for a change of channel", "least_change_taken_as_resolved": "0.45 eV"}, "hole barrier": {"bar": "missed, with an error of 0.23 eV in a change of contact in spectra, against 0.20 for predicting no change, though it met the bar in devices and, over all the spectra, for a change of channel", "least_change_taken_as_resolved": "0.45 eV"}}, "failed": {"a barrier's change between two contacts, against spectra": "an error in a change of 0.23 eV, against a bar of 0.40 and 0.20 for predicting no change, though it beat that against devices"}}, "limits": "This is an ideal, clean and static contact to an undoped sheet, unlike a metal that is evaporated straight onto one. The free sheet's edges are moved rigidly, which leaves out the contact's screening of the gap and the mixing of their states. Barriers read from transistors can be far lower. Only pure Fe, Co and Ni have spin, and no charge density wave is looked for, though a contact's free top layer can relax into one. The sheet can shift one thin slab's work function by up to about 0.3 eV.", "caution": "Some of these results are doubtful; see the notes after them.", "definitions": "The electron barrier is the sheet's conduction edge less the Fermi level, and the hole barrier the Fermi level less its valence edge. The spacing is between the two facing planes of atoms. The work of separation parts the two without letting either relax.", "free_sheet": {"structure": "1T", "lattice_A": [3.633, 3.633], "ionisation_energy_eV": 6.946, "electron_affinity_eV": 4.893}, "values": {"electron_barrier_eV": 0.726, "hole_barrier_eV": 1.327, "work_function_of_slab_underside_eV": 5.82, "vacuum_level_change_on_adding_sheet_eV": -0.565, "rigid_work_of_separation_J_per_m2": 1.857, "spacing_between_outer_planes_A": 2.118}, "cells": [{"contact_thickness": "5 planes", "contact_strains": [0.014, -0.0242], "area_A2": 114.32, "weight": 0.5, "values": {"electron_barrier_eV": 0.723, "hole_barrier_eV": 1.33, "work_function_of_slab_underside_eV": 5.813, "vacuum_level_change_on_adding_sheet_eV": -0.559, "rigid_work_of_separation_J_per_m2": 1.862, "spacing_between_outer_planes_A": 2.119}, "largest_force_eV_per_A": 0.038, "structure_from_learned_potential": {"cell_A": [[0.0, 6.293, 0.0], [-18.166, 0.0, 0.0], [0.0, 0.0, 27.285]], "symbols": ["Hf", "S", "S", "Hf", "S", "S", "Hf", "S", "S", "Hf", "S", "S", "Hf", "S", "S", "Hf", "S", "S", "Hf", "S", "S", "Hf", "S", "S", "Hf", "S", "S", "Hf", "S", "S", "Pt", "Pt", "Pt", "Pt", "Pt", "Pt", "Pt", "Pt", "Pt", "Pt", "Pt", "Pt", "Pt", "Pt", "Pt", "Pt", "Pt", "Pt", "Pt", "Pt", "Pt", "Pt", "Pt", "Pt", "Pt", "Pt", "Pt", "Pt", "Pt", "Pt", "Pt", "Pt", "Pt", "Pt", "Pt", "Pt", "Pt", "Pt", "Pt", "Pt", "Pt", "Pt", "Pt", "Pt", "Pt", "Pt", "Pt", "Pt", "Pt", "Pt", "Pt", "Pt", "Pt", "Pt", "Pt", "Pt", "Pt", "Pt", "Pt", "Pt", "Pt", "Pt", "Pt", "Pt", "Pt", "Pt", "Pt", "Pt", "Pt", "Pt", "Pt", "Pt", "Pt", "Pt", "Pt"], "positions_A": [[-21.63, 3.605, 18.827], [-21.584, 5.742, 20.22], [-20.155, 4.792, 17.156], [-23.436, 6.774, 18.748], [-23.38, 8.84, 20.277], [-21.701, 7.839, 17.311], [-17.948, 3.723, 17.759], [-17.731, 5.694, 19.393], [-15.766, 4.645, 16.74], [-19.856, 6.802, 18.761], [-19.504, 9.015, 19.81], [-18.503, 7.698, 16.798], [-14.124, 3.71, 18.459], [-14.377, 5.95, 19.454], [-12.159, 4.652, 16.911], [-16.196, 6.94, 17.711], [-16.213, 8.906, 19.336], [-14.073, 8.06, 16.842], [-10.529, 3.728, 18.604], [-10.764, 5.82, 19.989], [-8.652, 4.803, 17.303], [-12.329, 6.801, 18.187], [-12.438, 8.852, 19.836], [-10.318, 7.919, 17.152], [-6.994, 3.669, 18.859], [-7.016, 5.768, 20.285], [-5.254, 4.634, 17.308], [-8.768, 6.856, 18.828], [-8.878, 8.96, 20.227], [-7.01, 7.925, 17.309], [-2.457, 5.103, 14.936], [-1.252, 2.575, 14.941], [0.062, -0.036, 14.99], [-4.879, 3.841, 15.026], [-3.672, 1.338, 15.004], [-8.44, 5.007, 15.002], [-7.233, 2.477, 15.029], [-6.049, 0.014, 14.872], [-10.874, 3.791, 14.95], [-9.677, 1.261, 14.951], [-14.5, 5.067, 14.845], [-13.262, 2.508, 14.845], [-12.11, -0.005, 15.124], [-17.026, 3.734, 15.035], [-15.758, 1.26, 15.015], [-1.817, 0.629, 12.946], [-0.606, 4.405, 12.946], [-17.561, 1.888, 12.946], [-4.239, 5.664, 12.946], [-3.028, 3.146, 12.946], [-7.872, 0.629, 12.946], [-6.661, 4.405, 12.946], [-5.45, 1.888, 12.946], [-10.294, 5.664, 12.946], [-9.083, 3.146, 12.946], [-13.927, 0.629, 12.946], [-12.716, 4.405, 12.946], [-11.505, 1.888, 12.946], [-16.35, 5.664, 12.946], [-15.138, 3.146, 12.946], [-1.211, 2.517, 10.943], [0.0, 0.0, 10.943], [-16.955, 3.776, 10.943], [-3.633, 1.259, 10.943], [-2.422, 5.034, 10.943], [-7.266, 2.517, 10.943], [-6.055, 0.0, 10.943], [-4.844, 3.776, 10.943], [-9.689, 1.259, 10.943], [-8.478, 5.034, 10.943], [-13.322, 2.517, 10.943], [-12.111, 0.0, 10.943], [-10.9, 3.776, 10.943], [-15.744, 1.259, 10.943], [-14.533, 5.034, 10.943], [-0.606, 4.405, 8.941], [-17.561, 1.888, 8.941], [-16.35, 5.664, 8.941], [-3.028, 3.146, 8.941], [-1.817, 0.629, 8.941], [-6.661, 4.405, 8.941], [-5.45, 1.888, 8.941], [-4.239, 5.664, 8.941], [-9.083, 3.146, 8.941], [-7.872, 0.629, 8.941], [-12.716, 4.405, 8.941], [-11.505, 1.888, 8.941], [-10.294, 5.664, 8.941], [-15.138, 3.146, 8.941], [-13.927, 0.629, 8.941], [0.0, 0.0, 7.0], [-16.955, 3.776, 7.0], [-15.744, 1.259, 7.0], [-2.422, 5.034, 7.0], [-1.211, 2.517, 7.0], [-6.055, 0.0, 7.0], [-4.844, 3.776, 7.0], [-3.633, 1.259, 7.0], [-8.478, 5.034, 7.0], [-7.266, 2.517, 7.0], [-12.111, 0.0, 7.0], [-10.9, 3.776, 7.0], [-9.689, 1.259, 7.0], [-14.533, 5.034, 7.0], [-13.322, 2.517, 7.0]]}, "structure_after_dft": {"cell_A": [[0.0, 6.293, 0.0], [-18.166, 0.0, 0.0], [0.0, 0.0, 27.285]], "symbols": ["Hf", "S", "S", "Hf", "S", "S", "Hf", "S", "S", "Hf", "S", "S", "Hf", "S", "S", "Hf", "S", "S", "Hf", "S", "S", "Hf", "S", "S", "Hf", "S", "S", "Hf", "S", "S", "Pt", "Pt", "Pt", "Pt", "Pt", "Pt", "Pt", "Pt", "Pt", "Pt", "Pt", "Pt", "Pt", "Pt", "Pt", "Pt", "Pt", "Pt", "Pt", "Pt", "Pt", "Pt", "Pt", "Pt", "Pt", "Pt", "Pt", "Pt", "Pt", "Pt", "Pt", "Pt", "Pt", "Pt", "Pt", "Pt", "Pt", "Pt", "Pt", "Pt", "Pt", "Pt", "Pt", "Pt", "Pt", "Pt", "Pt", "Pt", "Pt", "Pt", "Pt", "Pt", "Pt", "Pt", "Pt", "Pt", "Pt", "Pt", "Pt", "Pt", "Pt", "Pt", "Pt", "Pt", "Pt", "Pt", "Pt", "Pt", "Pt", "Pt", "Pt", "Pt", "Pt", "Pt", "Pt"], "positions_A": [[-21.595, 3.505, 18.832], [-21.546, 5.642, 20.188], [-20.17, 4.707, 17.11], [-23.404, 6.657, 18.703], [-23.332, 8.711, 20.25], [-21.694, 7.753, 17.274], [-17.932, 3.654, 17.635], [-17.686, 5.61, 19.269], [-15.665, 4.502, 16.707], [-19.819, 6.688, 18.733], [-19.468, 8.916, 19.74], [-18.556, 7.629, 16.745], [-14.132, 3.536, 18.556], [-14.329, 5.853, 19.309], [-12.037, 4.386, 16.973], [-16.163, 6.839, 17.512], [-16.243, 8.76, 19.248], [-14.008, 8.027, 16.844], [-10.486, 3.582, 18.736], [-10.748, 5.729, 19.949], [-8.631, 4.666, 17.305], [-12.27, 6.64, 17.991], [-12.391, 8.662, 19.838], [-10.223, 7.827, 17.147], [-6.941, 3.544, 18.85], [-6.96, 5.632, 20.263], [-5.216, 4.512, 17.289], [-8.724, 6.716, 18.846], [-8.788, 8.802, 20.253], [-6.984, 7.808, 17.289], [-2.458, 5.09, 14.917], [-1.27, 2.562, 14.928], [0.087, -0.107, 14.994], [-4.89, 3.837, 15.013], [-3.686, 1.305, 14.983], [-8.452, 4.967, 15.013], [-7.239, 2.448, 15.012], [-6.064, -0.006, 14.83], [-10.92, 3.833, 14.918], [-9.688, 1.242, 14.925], [-14.45, 5.094, 14.845], [-13.288, 2.491, 14.843], [-12.099, 0.044, 15.093], [-17.009, 3.685, 14.99], [-15.768, 1.246, 14.926], [-1.817, 0.629, 12.921], [-0.606, 4.405, 12.921], [-17.561, 1.888, 12.921], [-4.239, 5.664, 12.921], [-3.028, 3.146, 12.921], [-7.872, 0.629, 12.921], [-6.661, 4.405, 12.921], [-5.45, 1.888, 12.921], [-10.294, 5.664, 12.921], [-9.083, 3.146, 12.921], [-13.927, 0.629, 12.921], [-12.716, 4.405, 12.921], [-11.505, 1.888, 12.921], [-16.35, 5.664, 12.921], [-15.138, 3.146, 12.921], [-1.211, 2.517, 10.948], [0.0, 0.0, 10.948], [-16.955, 3.776, 10.948], [-3.633, 1.259, 10.948], [-2.422, 5.034, 10.948], [-7.266, 2.517, 10.948], [-6.055, 0.0, 10.948], [-4.844, 3.776, 10.948], [-9.689, 1.259, 10.948], [-8.478, 5.034, 10.948], [-13.322, 2.517, 10.948], [-12.111, 0.0, 10.948], [-10.9, 3.776, 10.948], [-15.744, 1.259, 10.948], [-14.533, 5.034, 10.948], [-0.606, 4.405, 8.986], [-17.561, 1.888, 8.986], [-16.35, 5.664, 8.986], [-3.028, 3.146, 8.986], [-1.817, 0.629, 8.986], [-6.661, 4.405, 8.986], [-5.45, 1.888, 8.986], [-4.239, 5.664, 8.986], [-9.083, 3.146, 8.986], [-7.872, 0.629, 8.986], [-12.716, 4.405, 8.986], [-11.505, 1.888, 8.986], [-10.294, 5.664, 8.986], [-15.138, 3.146, 8.986], [-13.927, 0.629, 8.986], [0.0, 0.0, 7.059], [-16.955, 3.776, 7.059], [-15.744, 1.259, 7.059], [-2.422, 5.034, 7.059], [-1.211, 2.517, 7.059], [-6.055, 0.0, 7.059], [-4.844, 3.776, 7.059], [-3.633, 1.259, 7.059], [-8.478, 5.034, 7.059], [-7.266, 2.517, 7.059], [-12.111, 0.0, 7.059], [-10.9, 3.776, 7.059], [-9.689, 1.259, 7.059], [-14.533, 5.034, 7.059], [-13.322, 2.517, 7.059]]}}, {"contact_thickness": "6 planes", "contact_strains": [0.014, -0.0242], "area_A2": 114.32, "weight": 0.5, "values": {"electron_barrier_eV": 0.729, "hole_barrier_eV": 1.325, "work_function_of_slab_underside_eV": 5.827, "vacuum_level_change_on_adding_sheet_eV": -0.57, "rigid_work_of_separation_J_per_m2": 1.852, "spacing_between_outer_planes_A": 2.116}, "largest_force_eV_per_A": 0.034, "structure_from_learned_potential": {"cell_A": [[0.0, 6.293, 0.0], [-18.166, 0.0, 0.0], [0.0, 0.0, 29.295]], "symbols": ["Hf", "S", "S", "Hf", "S", "S", "Hf", "S", "S", "Hf", "S", "S", "Hf", "S", "S", "Hf", "S", "S", "Hf", "S", "S", "Hf", "S", "S", "Hf", "S", "S", "Hf", "S", "S", "Pt", "Pt", "Pt", "Pt", "Pt", "Pt", "Pt", "Pt", "Pt", "Pt", "Pt", "Pt", "Pt", "Pt", "Pt", "Pt", "Pt", "Pt", "Pt", "Pt", "Pt", "Pt", "Pt", "Pt", "Pt", "Pt", "Pt", "Pt", "Pt", "Pt", "Pt", "Pt", "Pt", "Pt", "Pt", "Pt", "Pt", "Pt", "Pt", "Pt", "Pt", "Pt", "Pt", "Pt", "Pt", "Pt", "Pt", "Pt", "Pt", "Pt", "Pt", "Pt", "Pt", "Pt", "Pt", "Pt", "Pt", "Pt", "Pt", "Pt", "Pt", "Pt", "Pt", "Pt", "Pt", "Pt", "Pt", "Pt", "Pt", "Pt", "Pt", "Pt", "Pt", "Pt", "Pt", "Pt", "Pt", "Pt", "Pt", "Pt", "Pt", "Pt", "Pt", "Pt", "Pt", "Pt", "Pt", "Pt", "Pt", "Pt"], "positions_A": [[-21.619, 3.614, 20.835], [-21.572, 5.753, 22.226], [-20.147, 4.801, 19.163], [-23.425, 6.787, 20.754], [-23.37, 8.852, 22.283], [-21.69, 7.848, 19.318], [-17.933, 3.741, 19.759], [-17.707, 5.717, 21.375], [-15.734, 4.65, 18.758], [-19.844, 6.809, 20.767], [-19.49, 9.026, 21.81], [-18.494, 7.707, 18.8], [-14.099, 3.735, 20.498], [-14.383, 5.969, 21.5], [-12.151, 4.72, 18.956], [-16.161, 6.968, 19.679], [-16.199, 8.916, 21.33], [-13.985, 8.07, 18.9], [-10.514, 3.742, 20.62], [-10.71, 5.821, 22.053], [-8.646, 4.817, 19.314], [-12.3, 6.823, 20.329], [-12.416, 8.902, 21.909], [-10.336, 7.922, 19.181], [-6.984, 3.685, 20.865], [-6.999, 5.781, 22.295], [-5.244, 4.646, 19.314], [-8.749, 6.876, 20.838], [-8.859, 8.975, 22.24], [-7.002, 7.939, 19.315], [-2.452, 5.107, 16.944], [-1.244, 2.581, 16.949], [0.069, -0.038, 17.003], [-4.872, 3.844, 17.034], [-3.666, 1.34, 17.012], [-8.444, 5.014, 17.012], [-7.231, 2.482, 17.036], [-6.048, 0.016, 16.883], [-10.879, 3.79, 16.971], [-9.676, 1.274, 16.974], [-14.494, 5.07, 16.857], [-13.273, 2.51, 16.866], [-12.095, -0.009, 17.07], [-17.014, 3.737, 17.053], [-15.758, 1.264, 17.004], [-1.817, 0.629, 14.959], [-0.606, 4.405, 14.959], [-17.561, 1.888, 14.959], [-4.239, 5.664, 14.959], [-3.028, 3.146, 14.959], [-7.872, 0.629, 14.959], [-6.661, 4.405, 14.959], [-5.45, 1.888, 14.959], [-10.294, 5.664, 14.959], [-9.083, 3.146, 14.959], [-13.927, 0.629, 14.959], [-12.716, 4.405, 14.959], [-11.505, 1.888, 14.959], [-16.35, 5.664, 14.959], [-15.138, 3.146, 14.959], [-1.211, 2.517, 12.951], [0.0, 0.0, 12.951], [-16.955, 3.776, 12.951], [-3.633, 1.259, 12.951], [-2.422, 5.034, 12.951], [-7.266, 2.517, 12.951], [-6.055, 0.0, 12.951], [-4.844, 3.776, 12.951], [-9.689, 1.259, 12.951], [-8.478, 5.034, 12.951], [-13.322, 2.517, 12.951], [-12.111, 0.0, 12.951], [-10.9, 3.776, 12.951], [-15.744, 1.259, 12.951], [-14.533, 5.034, 12.951], [-0.606, 4.405, 10.944], [-17.561, 1.888, 10.944], [-16.35, 5.664, 10.944], [-3.028, 3.146, 10.944], [-1.817, 0.629, 10.944], [-6.661, 4.405, 10.944], [-5.45, 1.888, 10.944], [-4.239, 5.664, 10.944], [-9.083, 3.146, 10.944], [-7.872, 0.629, 10.944], [-12.716, 4.405, 10.944], [-11.505, 1.888, 10.944], [-10.294, 5.664, 10.944], [-15.138, 3.146, 10.944], [-13.927, 0.629, 10.944], [0.0, 0.0, 8.942], [-16.955, 3.776, 8.942], [-15.744, 1.259, 8.942], [-2.422, 5.034, 8.942], [-1.211, 2.517, 8.942], [-6.055, 0.0, 8.942], [-4.844, 3.776, 8.942], [-3.633, 1.259, 8.942], [-8.478, 5.034, 8.942], [-7.266, 2.517, 8.942], [-12.111, 0.0, 8.942], [-10.9, 3.776, 8.942], [-9.689, 1.259, 8.942], [-14.533, 5.034, 8.942], [-13.322, 2.517, 8.942], [-17.561, 1.888, 7.0], [-16.35, 5.664, 7.0], [-15.138, 3.146, 7.0], [-1.817, 0.629, 7.0], [-0.606, 4.405, 7.0], [-5.45, 1.888, 7.0], [-4.239, 5.664, 7.0], [-3.028, 3.146, 7.0], [-7.872, 0.629, 7.0], [-6.661, 4.405, 7.0], [-11.505, 1.888, 7.0], [-10.294, 5.664, 7.0], [-9.083, 3.146, 7.0], [-13.927, 0.629, 7.0], [-12.716, 4.405, 7.0]]}, "structure_after_dft": {"cell_A": [[0.0, 6.293, 0.0], [-18.166, 0.0, 0.0], [0.0, 0.0, 29.295]], "symbols": ["Hf", "S", "S", "Hf", "S", "S", "Hf", "S", "S", "Hf", "S", "S", "Hf", "S", "S", "Hf", "S", "S", "Hf", "S", "S", "Hf", "S", "S", "Hf", "S", "S", "Hf", "S", "S", "Pt", "Pt", "Pt", "Pt", "Pt", "Pt", "Pt", "Pt", "Pt", "Pt", "Pt", "Pt", "Pt", "Pt", "Pt", "Pt", "Pt", "Pt", "Pt", "Pt", "Pt", "Pt", "Pt", "Pt", "Pt", "Pt", "Pt", "Pt", "Pt", "Pt", "Pt", "Pt", "Pt", "Pt", "Pt", "Pt", "Pt", "Pt", "Pt", "Pt", "Pt", "Pt", "Pt", "Pt", "Pt", "Pt", "Pt", "Pt", "Pt", "Pt", "Pt", "Pt", "Pt", "Pt", "Pt", "Pt", "Pt", "Pt", "Pt", "Pt", "Pt", "Pt", "Pt", "Pt", "Pt", "Pt", "Pt", "Pt", "Pt", "Pt", "Pt", "Pt", "Pt", "Pt", "Pt", "Pt", "Pt", "Pt", "Pt", "Pt", "Pt", "Pt", "Pt", "Pt", "Pt", "Pt", "Pt", "Pt", "Pt", "Pt"], "positions_A": [[-21.609, 3.513, 20.837], [-21.559, 5.649, 22.191], [-20.183, 4.714, 19.114], [-23.416, 6.665, 20.701], [-23.346, 8.718, 22.251], [-21.703, 7.761, 19.276], [-17.944, 3.663, 19.632], [-17.7, 5.615, 21.27], [-15.677, 4.509, 18.706], [-19.835, 6.696, 20.738], [-19.48, 8.923, 21.742], [-18.569, 7.629, 18.743], [-14.148, 3.544, 20.554], [-14.343, 5.861, 21.304], [-12.052, 4.397, 18.962], [-16.18, 6.844, 19.515], [-16.258, 8.769, 21.248], [-14.032, 8.036, 18.839], [-10.5, 3.591, 20.724], [-10.766, 5.737, 21.941], [-8.642, 4.675, 19.303], [-12.283, 6.653, 19.982], [-12.404, 8.669, 21.828], [-10.232, 7.834, 19.142], [-6.957, 3.551, 20.85], [-6.973, 5.644, 22.26], [-5.226, 4.516, 19.29], [-8.741, 6.721, 20.844], [-8.805, 8.812, 22.249], [-6.994, 7.818, 19.288], [-2.46, 5.087, 16.92], [-1.271, 2.562, 16.93], [0.081, -0.106, 16.996], [-4.893, 3.84, 17.017], [-3.687, 1.309, 16.982], [-8.449, 4.964, 17.011], [-7.238, 2.445, 17.02], [-6.062, -0.004, 16.829], [-10.916, 3.831, 16.915], [-9.686, 1.237, 16.925], [-14.454, 5.095, 16.847], [-13.281, 2.487, 16.846], [-12.1, 0.041, 17.1], [-17.01, 3.687, 16.987], [-15.769, 1.246, 16.929], [-1.817, 0.629, 14.924], [-0.606, 4.405, 14.924], [-17.561, 1.888, 14.924], [-4.239, 5.664, 14.924], [-3.028, 3.146, 14.924], [-7.872, 0.629, 14.924], [-6.661, 4.405, 14.924], [-5.45, 1.888, 14.924], [-10.294, 5.664, 14.924], [-9.083, 3.146, 14.924], [-13.927, 0.629, 14.924], [-12.716, 4.405, 14.924], [-11.505, 1.888, 14.924], [-16.35, 5.664, 14.924], [-15.138, 3.146, 14.924], [-1.211, 2.517, 12.944], [0.0, 0.0, 12.944], [-16.955, 3.776, 12.944], [-3.633, 1.259, 12.944], [-2.422, 5.034, 12.944], [-7.266, 2.517, 12.944], [-6.055, 0.0, 12.944], [-4.844, 3.776, 12.944], [-9.689, 1.259, 12.944], [-8.478, 5.034, 12.944], [-13.322, 2.517, 12.944], [-12.111, 0.0, 12.944], [-10.9, 3.776, 12.944], [-15.744, 1.259, 12.944], [-14.533, 5.034, 12.944], [-0.606, 4.405, 10.972], [-17.561, 1.888, 10.972], [-16.35, 5.664, 10.972], [-3.028, 3.146, 10.972], [-1.817, 0.629, 10.972], [-6.661, 4.405, 10.972], [-5.45, 1.888, 10.972], [-4.239, 5.664, 10.972], [-9.083, 3.146, 10.972], [-7.872, 0.629, 10.972], [-12.716, 4.405, 10.972], [-11.505, 1.888, 10.972], [-10.294, 5.664, 10.972], [-15.138, 3.146, 10.972], [-13.927, 0.629, 10.972], [0.0, 0.0, 9.008], [-16.955, 3.776, 9.008], [-15.744, 1.259, 9.008], [-2.422, 5.034, 9.008], [-1.211, 2.517, 9.008], [-6.055, 0.0, 9.008], [-4.844, 3.776, 9.008], [-3.633, 1.259, 9.008], [-8.478, 5.034, 9.008], [-7.266, 2.517, 9.008], [-12.111, 0.0, 9.008], [-10.9, 3.776, 9.008], [-9.689, 1.259, 9.008], [-14.533, 5.034, 9.008], [-13.322, 2.517, 9.008], [-17.561, 1.888, 7.077], [-16.35, 5.664, 7.077], [-15.138, 3.146, 7.077], [-1.817, 0.629, 7.077], [-0.606, 4.405, 7.077], [-5.45, 1.888, 7.077], [-4.239, 5.664, 7.077], [-3.028, 3.146, 7.077], [-7.872, 0.629, 7.077], [-6.661, 4.405, 7.077], [-11.505, 1.888, 7.077], [-10.294, 5.664, 7.077], [-9.083, 3.146, 7.077], [-13.927, 0.629, 7.077], [-12.716, 4.405, 7.077]]}}], "notes_on_the_results": {"notes": ["in the first cell, the atoms of the sheet's lowest plane lie from 1.76 to 2.36 Å over the contact's top plane, and the barriers are means over places that differ by up to 0.29 eV", "in the second cell, the atoms of the sheet's lowest plane lie from 1.76 to 2.35 Å over the contact's top plane, and the barriers are means over places that differ by up to 0.30 eV", "a bond in the sheet has changed by over 10%, so the barriers only say where the free sheet's edges would lie"]}, "run_times": ["starting structure from the learned potential PET-MAD, 2 runs (105 to 120 atoms): 119 to 125 s each on 16 vCPUs (AMD EPYC).", "r²SCAN+rVV10 relaxation in our DFT code, 2 runs (105 to 120 atoms): 1,176 to 3,266 s each on 60 vCPUs (AMD EPYC, Intel Xeon).", "r²SCAN+rVV10 single point in our DFT code, 2 runs (105 to 120 atoms): 187 to 213 s each on 60 vCPUs (AMD EPYC).", "r²SCAN+rVV10 single points on the whole and its two parts in our DFT code, 2 runs (105 to 120 atoms): 296 to 645 s each on 60 vCPUs (AMD EPYC)."]}